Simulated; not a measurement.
{"material": "Pd₂Ga with Ni on 2 of 16 Pd sites and Zn on 2 of 8 Ga sites", "family": "alloyed compounds of solder joints and wire bonds", "design": {"compound": "Pd2Ga", "pad_additive": "Ni", "pad_percent": 10, "solder_additive": "Zn", "solder_percent": 20}, "formula": "Pd7NiGa3Zn", "started_from": "a measured structure of the plain compound (Kovnir et al., Zeitschrift für Kristallographie - New Crystal Structures 223, 7, 2008; Crystallography Open Database 8102983)", "space_group_of_that_start": "Pnma", "method": "r²SCAN, at 0 K, with the cell and atoms relaxed and without spin–orbit coupling", "check_against_measurements": {"summary": "For plain compounds the change of volume passed its check against diffraction, where differences between two missed by 1.6 percentage points (root mean square, 106 crystals), or 2.1 for those of Fe and Co (19). So did an additive's effect on it in alloys without Fe or Co, missing by 0.8 in 10 series. The heat was compared with calorimetry on 52 crystals, and on 11 additions, whose effects it missed by 3.7 kJ for each mole of atoms, against a bar of 2.5, and the energy above rivals is unchecked.", "properties": {"change of volume": {"bar": "missed, with an error in an additive's effect of 1.01 percentage points in alloys with Fe or Co, the only ones that missed, against a bar of 1 and 1.7 for predicting no change", "least_change_taken_as_resolved": "2.2 percentage points"}, "heat of reaction": {"bar": "missed, with an error in a change of 11 kJ for each mole of atoms, against a bar of 8 and 27 for predicting no change", "least_change_taken_as_resolved": "11.1 kJ/mol of atoms"}}}, "warnings": "The compound is in the lowest of the ordered structures that were tried, which isn't always the one that is known, and it may form only when hot or under pressure. Most measured compounds of Cu, Ni, Fe and Co give out more heat than is calculated, so a positive heat needn't mean that one doesn't form. The rivals are the elements and a list of binary compounds, calculated in the same way, with no solid solutions or ternary compounds. Phonons aren't tested.", "volume_change_on_forming_from_the_solid_elements_percent": -9.37, "heat_of_formation_kJ_per_mole_of_atoms": -53.22, "energy_above_its_rivals_kJ_per_mole_of_atoms": 3.82, "rivals_lowest_mixture_by_shares_of_the_atoms": {"Ni": 0.083, "Pd2Ga": 0.75, "PdZn": 0.167}, "largest_move_of_an_atom_on_relaxing_angstrom": 0.11, "largest_strain_of_the_cells_shape_percent": 1.6, "passes_the_test_of_stability": true, "test_of_stability": "On relaxing, no atom moves by over 0.6 Å and the cell's shape strains by at most 12%. The crystal also lies at most 5 kJ for each mole of atoms above its rivals, or, if the compound without additives already lies above its own rivals, at most 5 kJ more than that.", "volume_cubic_angstrom_per_atom": 14.121, "density_g_per_cm3": 10.566, "structure_before_relaxing": {"cell_angstrom": [[6.767, 0.0, 0.0], [-1.9803, 6.4707, 0.0], [-2.3933, -3.2354, 7.7253]], "symbols": ["Ni", "Ni", "Pd", "Pd", "Pd", "Pd", "Pd", "Pd", "Ga", "Ga", "Ga", "Ga", "Pd", "Pd", "Pd", "Pd", "Pd", "Pd", "Pd", "Pd", "Ga", "Ga", "Zn", "Zn"], "fractional_positions": [[0.20885, 0.25175, 0.2106], [0.79115, 0.74825, 0.7894], [0.00175, 0.45885, 0.7106], [0.99825, 0.54115, 0.2894], [0.32575, 0.49085, 0.5666], [0.67425, 0.50915, 0.4334], [0.74085, 0.07575, 0.0666], [0.25915, 0.92425, 0.9334], [0.4708, 0.6724, 0.8932], [0.5292, 0.3276, 0.1068], [0.9224, 0.2208, 0.3932], [0.0776, 0.7792, 0.6068], [0.70885, 0.75175, 0.2106], [0.29115, 0.24825, 0.7894], [0.50175, 0.95885, 0.7106], [0.49825, 0.04115, 0.2894], [0.82575, 0.99085, 0.5666], [0.17425, 0.00915, 0.4334], [0.24085, 0.57575, 0.0666], [0.75915, 0.42425, 0.9334], [0.9708, 0.1724, 0.8932], [0.0292, 0.8276, 0.1068], [0.4224, 0.7208, 0.3932], [0.5776, 0.2792, 0.6068]]}, "structure_after_relaxing": {"cell_angstrom": [[6.7306, 0.0871, 0.0191], [-1.8864, 6.4682, -0.0152], [-2.4004, -3.289, 7.7535]], "symbols": ["Ni", "Ni", "Pd", "Pd", "Pd", "Pd", "Pd", "Pd", "Ga", "Ga", "Ga", "Ga", "Pd", "Pd", "Pd", "Pd", "Pd", "Pd", "Pd", "Pd", "Ga", "Ga", "Zn", "Zn"], "fractional_positions": [[0.21332, 0.25473, 0.21714], [0.78668, 0.74527, 0.78286], [0.00131, 0.47168, 0.7158], [0.99869, 0.52832, 0.2842], [0.32701, 0.48709, 0.56278], [0.67299, 0.51291, 0.43722], [0.74995, 0.07587, 0.0713], [0.25005, 0.92413, 0.9287], [0.48336, 0.6709, 0.89277], [0.51664, 0.3291, 0.10723], [0.91786, 0.226, 0.40128], [0.08214, 0.774, 0.59872], [0.70994, 0.75085, 0.21533], [0.29006, 0.24915, 0.78467], [0.50856, 0.95483, 0.72153], [0.49144, 0.04517, 0.27847], [0.82933, 0.99343, 0.57459], [0.17067, 0.00657, 0.42541], [0.24078, 0.56911, 0.06581], [0.75922, 0.43089, 0.93419], [0.97828, 0.16323, 0.90094], [0.02172, 0.83677, 0.09906], [0.41963, 0.73489, 0.39666], [0.58037, 0.26511, 0.60334]]}, "additives_sites": "One ordered arrangement, the lowest that the learned potential PET-MAD found on relaxing candidates. It also gave the starting volume.", "run_times": ["search of arrangements with the learned potential PET-MAD (24 atoms): 52 s on 16 vCPUs (AMD EPYC).", "r²SCAN relaxation of the cell (24 atoms): 1,697 s on 16 vCPUs (Intel Xeon).", "r²SCAN relaxation of the cell (24 atoms): 233 s on 60 vCPUs (AMD EPYC).", "r²SCAN bands in the DFT code (24 atoms): 66 s on 60 vCPUs (AMD EPYC)."]}